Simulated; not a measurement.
{"step": "Rh(CH2CHCH2)* + H* → Rh* + CH3CHCH2*", "face": "Rh(100)", "about": "Part of a network of reactions for the thermal atomic layer deposition of Rh on itself. The slab was cut from the crystal at rev-vdW-DF2's lattice (a = 3.811 Å), and is 7.6 Å thick, with its lowest 60% of atoms held. In rev-vdW-DF2 its surface energy is 14% above that of the lowest face that was tried, (111). In rev-vdW-DF2's tests of this slab with Cl, CO and an adatom, a finer k-mesh than the energies' moved an energy of adsorption by up to 0.01 eV (0.6%), a wider cell (where the site was the same) by 0.007 eV (0.4%), and more held layers by 0.02 eV (1.1%), where the percentages are of those energies' mean size.", "method": "Plane-wave PAW DFT in our DFT code. rev-vdW-DF2 made the structures and vibrations, from starts that learned potentials proposed, and r²SCAN+rVV10, optB88-vdW and RPBE are single points on those structures. optB88-vdW is close kin to rev-vdW-DF2, so their agreement shows little, and RPBE has no dispersion, so it binds large fragments too weakly. A star marks what is adsorbed. Each fragment is alone in its cell on a clean face, where a film that grows is crowded and rough. Energies are electronic, with no zero-point energy unless they say so. The slab is Rh80, with its lowest 48 atoms held, in a cell of 1.16 nm² by 25 Å, with a dipole correction. Its k-mesh is 2×2 shifted for structures and 3×3 for energies, which are extrapolated from a Gaussian smearing of 0.2 eV. Each energy had a search for lower electronic states. rev-vdW-DF2's also tested for a magnet, and the other methods have spin only where it found one. Wavenumbers are with the slab held still, so by the reduced mass the stretch of a bond to one of its atoms is too low, by up to about half where that atom is much the lighter. Reactants and products are each at their lowest found, and apart, from runs that aren't among those timed here. Atoms count as bonded within 1.22 times the sum of their covalent radii plus 0.1 Å, and hollows of different stacking aren't told apart.", "search": "The learned potential PET-MAD began 32 scans, and refined the lowest, which it also tried at 24 other places. Another learned potential climbed from 32 copies of the lowest tops. DFT tried 3 of the lowest paths, and a lower one may exist. Moves between sites and conformers are taken to be faster than the step. One calculator jumped between all these structures, which is the likely cause of any warning on its trajectory's energy.", "known_errors": ["Against 15 barriers of small molecules on Ru, Rh, Ir and NiAl, derived from measurements (three are those of functionals that match molecular beams, one of them RPBE), the mean absolute error was 0.41 eV (46% of the mean size) in rev-vdW-DF2, 0.50 (55%) in r²SCAN+rVV10, 0.35 (39%) in optB88-vdW and 0.16 (18%) in RPBE. On average rev-vdW-DF2 put the 7 from the gas 0.56 eV (77%) too low, the 5 splittings on the surface 0.29 eV (31%) too low and the 3 recombinations 0.28 eV (22%) too high. In rev-vdW-DF2, 29 differences between them of over 0.2 eV (0.87 on average) were 58% off, and 86% had the right sign. So rev-vdW-DF2 missed our pass mark (0.2 eV and 25%, with differences under 50% off and 85% right in sign). RPBE met it. Trends between faces are barely tested. No measured case had a halogen, a precursor or a large ligand, or was on Mo or a silicide.", "In all 26 whole reactions that were checked against tabulated enthalpies (of metal halides, carbonyls and RuO₄), all four methods put the way from the gaseous precursor to the film too far uphill, by a mean 1.6 to 1.9 eV a molecule (47% to 57% of the mean size). Their spread doesn't show this error, and how it's shared among the steps is unknown.", "A random 162 steps were searched again on PET-MAD alone, about three times as hard and from another seed. In rev-vdW-DF2 its top was over 0.1 eV lower (about 14% of a typical barrier) in 24, and that much higher in 11. Only 10 of the lower ones were converged saddles that lead to the products, and those were at most 0.5 eV lower.", "As a test of the program alone, VASP made r²SCAN+rVV10 single points on the same structures for 1099 steps of smaller fragments without spin. Its barriers differed from our DFT code's by a mean 0.004 eV (0.6% of their mean size), and by at most 0.03."], "outcome": "The top is a saddle that was converged on DFT's forces, with a negative curvature along its mode. DFT relaxations from its two sides gave the structures before and after it. Those could stop at 0.05 eV/Å, so either may be a shelf and no true minimum. It's the highest point of a path of several stages, not all of which DFT followed.", "top_above_the_reactants_eV": {"rev-vdW-DF2": 0.7, "r²SCAN+rVV10": 0.77, "optB88-vdW": 0.72, "RPBE": 0.56, "range": "0.21 eV, 31% of their mean size (0.07 eV without RPBE)"}, "reaction_energy_eV": {"rev-vdW-DF2": 0.33, "r²SCAN+rVV10": 0.42, "optB88-vdW": 0.26, "RPBE": 0.19, "range": "0.23 eV, 77% of their mean size (0.16 eV without RPBE)", "signs": "agree"}, "rates": {"about": "By transition-state theory, at kT/h over the highest in free energy of the top and the two sides, with no tunnelling, diffusion or count of equivalent paths. Where two fragments meet, a constant is per site, and is to be multiplied by both coverages. The adsorbate's atoms vibrate harmonically on a rigid slab, with imaginary modes and those under 50 cm⁻¹ raised to that, which understates the entropy of what is loosely bound.", "°C": [200, 300, 400], "forward": {"rev-vdW-DF2_zero_point_change_to_the_top_eV": 0.03, "rev-vdW-DF2_prefactor_over_the_top_at_300_°C_per_s": "1.3e+13", "log10_rate_constant_per_s": {"rev-vdW-DF2": [5.4, 6.7, 7.7], "r²SCAN+rVV10": [4.6, 6.1, 7.2], "optB88-vdW": [5.2, 6.6, 7.6], "RPBE": [6.8, 8.0, 8.8], "range": [2.2, 1.9, 1.6], "range_without_RPBE": [0.8, 0.6, 0.5]}}, "backward": {"rev-vdW-DF2_zero_point_change_to_the_top_eV": -0.11, "rev-vdW-DF2_prefactor_over_the_top_at_300_°C_per_s": "4.0e+12", "log10_rate_constant_per_s": {"rev-vdW-DF2": [9.7, 10.3, 10.7], "r²SCAN+rVV10": [10.0, 10.5, 10.8], "optB88-vdW": [8.8, 9.5, 10.0], "RPBE": [9.8, 10.3, 10.7], "range": [1.2, 1.0, 0.8], "range_without_RPBE": [1.2, 1.0, 0.8]}}}, "in_rev-vdW-DF2": {"apart": {"Rh(CH2CHCH2)*": "Rh to 4 Rh; C to 1 Rh (×2)", "H*": "H to 2 Rh", "Rh*": "Rh to 4 Rh", "CH3CHCH2*": "C to 1 Rh (×2)"}, "along_the_path": {"before": {"eV_against_the_top_on_the_structures_mesh": -0.67, "parting_Rh1–C5_Å": 2.18, "forming_C7–H10_Å": 3.67, "bonded": "Rh to 4 Rh; C to 2 Rh; H to 1 Rh; H to 2 Rh"}, "top": {"eV_against_the_top_on_the_structures_mesh": 0.0, "parting_Rh1–C5_Å": 2.11, "forming_C7–H10_Å": 1.58, "bonded": "Rh to 4 Rh; C to 1 Rh"}, "after": {"eV_against_the_top_on_the_structures_mesh": -0.26, "parting_Rh1–C5_Å": 2.06, "forming_C7–H10_Å": 1.15, "bonded": "Rh to 4 Rh; C to 1 Rh"}}, "at_the_top": {"bonds_to_the_slab_Å": {"Rh1–Rh(s)": [2.55, 2.58, 2.59, 2.62], "C2–Rh(s)": [2.15]}, "own_bonds_Å": {"Rh1–C5": 2.11, "C2–C5": 1.46, "Rh1–C7": 2.17, "C5–C7": 1.45, "Rh1–H10": 1.63}, "bader_charge_e": 0.02, "bader_charges_e": {"Rh1": 0.12, "C2": -0.11, "C5": -0.07, "C7": -0.07}, "work_function_eV": {"clean": 5.37, "with_it": 4.62}, "d_band_centre_of_the_bonded_atoms_when_clean_eV": -1.69, "largest_move_of_a_slab_atom_Å": 0.2, "wavenumbers_cm-1": "798i 52 82 93 125 157 163 327 384 399 426 520 636 823 874 926 979 1007 1087 1148 1181 1325 1375 1432 1881 2832 2915 3007 3015 3084", "structure_Å": "Rh1 0.00 0.00 1.76; C2 2.22 -1.79 2.15; H3 3.31 -1.64 2.19; H4 1.98 -2.86 2.29; C5 1.46 -0.88 3.01; H6 2.01 -0.04 3.45; C7 0.17 -1.22 3.55; H8 -0.16 -2.26 3.46; H9 -0.12 -0.76 4.50; H10 -1.09 -0.69 2.76; Rh(s) -1.32 -1.34 0.04; Rh(s) -1.31 1.41 0.03; Rh(s) 1.49 -1.38 0.17; Rh(s) 1.39 1.39 0.04"}}, "run_times": ["a search for a fragment's poses with the learned potential PET-MAD (89 atoms): 625 s on 16 vCPUs (Intel Xeon).", "a search for a step's saddles with the learned potential PET-MAD (90 atoms): 2,640 s on 16 vCPUs (AMD EPYC).", "rev-vdW-DF2 search for a saddle and its ends in our DFT code, with the learned potential PET-MAD choosing the steps, 2 runs (90 atoms): 1,208 to 2,006 s each on 16 vCPUs (AMD EPYC, Intel Xeon).", "rev-vdW-DF2 relaxation of a slab in our DFT code (80 atoms): 67 s on 16 vCPUs (Intel Xeon).", "rev-vdW-DF2 single point on a slab in our DFT code, with a search for lower electronic states, 3 runs (80 to 90 atoms): 36 to 540 s each on 16 vCPUs (AMD EPYC).", "r²SCAN+rVV10 single point on a slab in our DFT code, with a search for lower electronic states, 2 runs (80 to 90 atoms): 157 to 248 s each on 16 vCPUs (AMD EPYC).", "optB88-vdW single point on a slab in our DFT code, with a search for lower electronic states, 2 runs (80 to 90 atoms): 59 to 129 s each on 16 vCPUs (AMD EPYC, Intel Xeon).", "RPBE single point on a slab in our DFT code, with a search for lower electronic states, 2 runs (80 to 90 atoms): 81 to 153 s each on 16 vCPUs (Intel Xeon).", "searches for saddles and their ends with a learned potential, and not DFT (90 atoms): 18 s on one shared H100.", "rev-vdW-DF2 force constants of an adsorbate by finite differences in our DFT code, 2 runs (90 atoms): 591 to 597 s each on 16 vCPUs (AMD EPYC)."]}